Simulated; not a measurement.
{"formula": "BaMgMnF7", "space_group": "P2_1/c", "property": "band gap", "method": {"name": "HSE06, without phonons or spin–orbit coupling", "program": "dft", "known_error": "In our tests on 44 magnetic insulators of 3d metals, HSE06 missed the measured gap, mostly an edge of absorption, by 0.7 eV on average, and was usually too wide."}, "notes": ["The least direct gap is taken within one spin.", "Excitations within a partly filled d shell can absorb light far below this gap.", "Coordinates of k are in the reciprocal axes of the conventional cell.", "The remaining notes are on the crystal's structure and ground state.", "r²SCAN+U can choose the wrong magnetic order, or give one to a crystal that really has none."], "caution": "The crystal's structure or ground state is in some doubt; see the notes after the results.", "structure": {"cell": {"a": 5.669, "b": 9.817, "c": 9.404, "beta": 93.68}, "sites": [["Ba", "4e", 0.2283, 0.1846, 0.4988], ["Mg", "4e", 0.1938, 0.6014, 0.3106], ["Mn", "4e", 0.3082, 0.611, 0.6888], ["F", "4e", 0.0239, 0.7225, 0.7576], ["F", "4e", 0.1192, 0.5404, 0.1224], ["F", "4e", 0.1265, 0.0459, 0.1326], ["F", "4e", 0.2426, 0.6861, 0.509], ["F", "4e", 0.3698, 0.0583, 0.8753], ["F", "4e", 0.3842, 0.5431, 0.8642], ["F", "4e", 0.469, 0.7182, 0.2537]], "relaxed_in": "r²SCAN+U (U = 1.7 eV on Mn)", "starting_structure": "a calculated one from the Materials Project"}, "values": {"band_gap_eV": 3.6, "gap_type": "indirect", "valence_top_at": "Γ", "conduction_bottom_at": "zone-boundary point k = (0.5, 0, 0)", "least_direct_gap_eV": 3.63, "least_direct_gap_at": "zone-boundary point k = (0.5, 0, 0)", "sizes_of_the_largest_moments_within_atomic_spheres_μB": {"Mn": 3.24}}, "ground_state": {"method": "r²SCAN+U", "program": "dft", "energy_above_hull_meV_per_atom": 15, "band_gap_eV": 1.82, "magnetic_order": "ferromagnetic", "kind_of_order_is_decided_in_this_method": false}, "notes_on_the_results": {"notes": ["Both edges belong to the majority spin.", "The remaining notes are on the crystal's structure and ground state.", "The magnetic order is undecided, since the lowest states are too close to rank with confidence.", "The gap depends on the order: in r²SCAN+U and on the same k-points, another state, with opposed spins and no net moment, has a gap that is 0.08 eV wider."]}, "run_times": {"this_property": ["HSE06 single point with band energies (40 atoms, 16 k-points, bands at 5 k-points, spin-polarised): 53 s on 32 vCPUs (AMD EPYC)."]}}